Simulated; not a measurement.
{"formula": "C9H6Cu3O9", "space_group": "P2_1/m", "property": "band gap", "method": {"name": "HSE06, without phonons or spin–orbit coupling", "program": "dft", "known_error": "In our tests on nine magnetic oxides of copper, HSE06's gap was always wider than the measured one, by 1.4 eV on average."}, "notes": ["The least direct gap is taken within one spin.", "Excitations within a partly filled d shell can absorb light far below this gap.", "Coordinates of k are in the reciprocal axes of the conventional cell.", "The remaining notes are on the crystal's structure and ground state.", "r²SCAN binds monovalent Cu in oxides too weakly against divalent Cu and the metal, by about 0.1 eV for each Cu atom in our test against measurement. So it makes Cu₂O unstable against CuO and Cu, though the real one is stable.", "r²SCAN+rVV10 can choose the wrong magnetic order, or give one to a crystal that really has none."], "caution": "The crystal's structure or ground state is in some doubt; see the notes after the results.", "values": {"band_gap_eV": 3.88, "gap_type": "between opposite spins", "valence_top_at": "Γ", "conduction_bottom_at": "zone-boundary point k = (0.5, 0, 0)", "least_direct_gap_eV": 3.97, "least_direct_gap_at": "Γ", "sizes_of_the_largest_moments_within_atomic_spheres_μB": {"Cu": 0.77}}, "structure": {"cell": {"a": 3.539, "b": 14.009, "c": 10.792, "beta": 96.25}, "sites": [["Cu", "2a", 0, 0, 0], ["Cu", "4f", 0.4307, 0.1304, 0.2255], ["H", "2e", 0.3064, 0.25, 0.0618], ["H", "2e", 0.6587, 0.25, 0.8643], ["H", "4f", 0.1309, 0.6536, 0.9242], ["H", "4f", 0.1501, 0.0968, 0.5452], ["C", "2e", 0.118, 0.25, 0.5342], ["C", "2e", 0.5068, 0.25, 0.7717], ["C", "2e", 0.882, 0.25, 0.4107], ["C", "4f", 0.223, 0.1637, 0.5922], ["C", "4f", 0.4183, 0.1637, 0.7115], ["C", "4f", 0.4599, 0.572, 0.226], ["O", "2e", 0.4833, 0.25, 0.1365], ["O", "4f", -0.0161, 0.0981, 0.118], ["O", "4f", 0.2087, 0.6692, 0.6354], ["O", "4f", 0.3648, 0.5764, 0.1086], ["O", "4f", 0.4622, 0.0012, 0.293]], "relaxed_in": "r²SCAN+rVV10", "starting_structure": "a measured one from the Crystallography Open Database"}, "ground_state": {"method": "r²SCAN+rVV10", "program": "dft", "energy_above_hull_meV_per_atom": 160, "band_gap_eV": 1.6, "magnetic_order": "ferromagnetic", "kind_of_order_is_decided_in_this_method": false}, "notes_on_the_results": {"notes": ["The valence top is in the majority spin, and the conduction bottom in the other.", "The remaining notes are on the crystal's structure and ground state.", "The magnetic order is undecided, since the lowest states are too close to rank with confidence."]}, "run_times": {"this_property": ["HSE06 single point with band energies (54 atoms, 12 k-points, bands at 4 k-points, spin-polarised): 74 s on 16 vCPUs (AMD EPYC)."]}}